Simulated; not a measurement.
{"formula": "Hf2Rh6B", "space_group": "Fm-3m", "property": "electric field gradients and quadrupole couplings", "method": {"name": "r²SCAN", "program": "dft", "known_error": "In our tests on 74 crystals, 83 quadrupole couplings of various elements lay typically 10% from the measured ones, and within 25% four times in five, though small ones can be far off."}, "notes": ["The gradients are for atoms at rest. Vzz is the tensor's principal value of largest size.", "Spin–orbit coupling is left out, which can move the gradients at and beside Hf. In our tests it moved some heavy elements' by next to nothing, and Bi's in Bi₂Se₃ by over half."], "values": {"sites": {"Hf": {"Vzz_1e21_V_per_m2": 0.0}, "Rh": {"Vzz_1e21_V_per_m2": -2.8, "asymmetry": 0.0, "Vzz_axis": "along ⟨100⟩ (towards a neighbouring B)"}, "B": {"Vzz_1e21_V_per_m2": 0.0}}}, "structure": {"cell": {"a": 7.987}, "sites": [["Hf", "8c", 0.25, 0.25, 0.25], ["Rh", "24e", 0.2569, 0, 0], ["B", "4a", 0, 0, 0]], "relaxed_in": "r²SCAN", "starting_structure": "a calculated one, made by putting other elements into a structure from the Materials Project or the Crystallography Open Database and relaxing it with the learned potential PET-OMat"}, "ground_state": {"method": "r²SCAN", "program": "dft", "energy_above_hull_meV_per_atom": 0, "magnetic_order": "none"}, "notes_on_the_results": {"notes": ["Among the atoms of Rh, Vzz lies along 3 different directions.", "By Löwdin's projections, Rh's d orbitals hold 8.26 electrons, and dxy + dx²−y² − (dxz + dyz)/2 − dz² is +0.19, with z along the axis of Vzz. These counts move charge from anions to cations, so they compare only between sites with like neighbours, and to about 0.03 electron. A positive imbalance makes Vzz more positive, but uneven p orbitals, which aren't counted, often outweigh it."]}, "run_times": {"this_property": ["r²SCAN single point with electric field gradients, 2 runs (9 atoms): 16 s (11×11×11 k-mesh) and 27 s (15×15×15 k-mesh) on 4 vCPUs (AMD EPYC).", "r²SCAN single point (9 atoms, 9×9×9 k-mesh): 13 s on 4 vCPUs (AMD EPYC).", "Together these used 3.7 vCPU-minutes."]}}